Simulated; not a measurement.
{"formula": "BaTiO3", "space_group": "Pm-3m", "property": "relaxed structure and ground state", "method": {"name": "PBEsol", "program": "VASP 6.6.1", "in_general": "The crystal is relaxed with density functional theory in VASP, a plane-wave PAW code, using PBEsol, a GGA functional, with spin. DFT starts from a learned potential's guess (PET-MAD or PET-OMat) where that lies near the starting structure, and from the starting structure too where the guess goes far. A few collinear magnetic orders are tried wherever a moment survives, and the relaxation keeps the starting symmetry unless such an order lowers it. All this is at 0 K, for perfectly ordered crystals, without zero-point energy, spin–orbit coupling, a Hubbard U or long-range dispersion forces. VASP gives the energies, forces and stresses, and our own optimiser moves the atoms and the cell, with the stress corrected for the finite cutoff."}, "structure": {"cell": {"a": 3.971}, "sites": [["Ba", "1a", 0, 0, 0], ["Ti", "1b", 0.5, 0.5, 0.5], ["O", "3c", 0, 0.5, 0.5]], "relaxed_in": "PBEsol", "starting_structure": "a calculated one from the Materials Project", "before_relaxation": {"space_group": "Pm-3m", "cell": {"a": 3.993}, "sites": [["Ba", "1a", 0, 0, 0], ["Ti", "1b", 0.5, 0.5, 0.5], ["O", "3c", 0, 0.5, 0.5]]}}, "values": {"volume_Å3_per_atom": 12.52, "density_g_per_cm3": 6.18, "formation_energy_eV_per_atom": -3.226, "band_gap_eV": 1.8, "least_direct_gap_eV": 1.88, "magnetic_order": "none"}, "measured": ["Measured at 298 K, in space group P4mm: a = 3.990 Å and c = 4.023 Å (Aimi et al., Journal of the Ceramic Society of Japan, 2020; COD 1559964). The relaxed volume is 2.2% smaller. The relaxed crystal is more symmetric than the measured one: its cell's shape differs by strains of up to 0.6%, and its atoms are displaced by up to 0.11 Å."], "notes_on_the_results": {"notes": ["Relaxed BaTiO₃: space group Pm-3m, 5 atoms in the primitive cell, 12.52 Å³ per atom, 6.18 g/cm³", "Neighbours: Ba has 12 O at 2.81 Å [BaO₁₂ cuboctahedron]. Ti has 6 O at 1.99 Å [TiO₆ octahedron]. O has 2 Ti at 1.99 Å (180° apart) and 4 Ba at 2.81 Å. The shortest Ba–Ti distance is 3.44 Å, Ba–Ba 3.97 Å and Ti–Ti 3.97 Å.", "Formation energy: −3.226 eV per atom, from bcc Ba (space group Im-3m), ω-Ti (space group P6/mmm; PBEsol puts this form 14 meV per atom lower than hcp Ti) and O₂ molecules.", "Magnetism: no moments survive from a start with parallel spins.", "Band gap (PBEsol): 1.80 eV, indirect, from R to Γ. The least direct gap is 1.88 eV, at Γ."]}, "run_times": {"this_calculation": ["The learned potential PET-MAD, first guess at the structure, which DFT may not use (5 atoms): 10 s on 4 vCPUs (AMD EPYC).", "VASP, PBEsol single point, 2 runs (5 atoms): 11 s (500 k-points) and 21 s (5×5×5 k-mesh, spin-polarised, light settings) on 16 vCPUs.", "The learned potential PET-OMat, finite-difference Hessian to precondition DFT's relaxation (5 atoms): 8 s on 4 vCPUs (AMD EPYC).", "VASP, PBEsol relaxation (5 atoms, 5×5×5 k-mesh, 3 steps): 27 s on 16 vCPUs (AMD EPYC).", "VASP, PBEsol single point with band energies (5 atoms, 128 k-points, bands at 49 k-points): 20 s on 16 vCPUs (AMD EPYC).", "Together these used 22 vCPU-minutes."]}}